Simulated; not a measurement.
{"material": "amorphous Si₇₉H₂₁ at 2.191 g/cm³", "nominal_atomic_percent": {"H": 21.0, "Si": 79.0}, "how_its_cells_were_made": "Learned potentials (NEPs) cooled 6 melts of about 114 atoms (starting temperature 2100 to 2200 K) at 4.5 to 78 K/ps, at the stated density. Of several coolings of each, the amorphous one of lowest energy was annealed by the learned potential PET-MAD. The amorphous ones were 6 from NEP89. VASP, in r²SCAN+rVV10 without spin, then relaxed each glass's atoms at 0 K. Springs hindered gas molecules from forming while it was hot. The density is an input. So fast a quench leaves far more dangling bonds than a real film has, and the composition may really crystallise or unmix.", "cell": "Number 4 of 6. One cell's values scatter about the glass's.", "atoms_in_the_cell": {"H": 24, "Si": 90}, "structure": {"method": "A learned potential's quench, last relaxed in r²SCAN+rVV10 by our DFT code.", "cubic_cell_side_angstrom": 12.459, "positions_angstrom": {"H": [[9.16, 5.21, 7.2], [3.38, 9.4, 3.91], [1.83, 10.64, 5.58], [2.48, 3.58, 3.37], [3.98, 5.47, 5.37], [3.84, 5.13, 7.77], [4.62, 2.08, 5.36], [8.36, 8.49, 5.06], [5.89, 5.38, 7.08], [1.32, 8.37, 4.39], [12.45, 11.64, 8.05], [2.55, 11.05, 9.54], [2.65, 7.36, 8.06], [1.38, 4.12, 6.23], [1.83, 0.18, 7.25], [0.45, 7.18, 6.72], [4.92, 11.15, 5.11], [4.67, 2.23, 7.24], [1.35, 5.32, 4.15], [3.68, 7.77, 5.44], [0.88, 9.45, 7.71], [3.11, 6.48, 3.67], [2.62, 1.89, 5.45], [3.33, 10.98, 7.28]], "Si": [[4.63, 1.81, 2.01], [8.78, 9.93, 10.62], [6.44, 8.75, 3.66], [4.74, 8.21, 6.38], [0.18, 5.47, 1.14], [8.99, 4.08, 6.24], [3.83, 8.18, 8.47], [9.57, 9.37, 4.89], [9.92, 9.09, 1.4], [8.95, 11.16, 3.6], [3.78, 5.19, 0.87], [0.62, 1.84, 1.04], [10.87, 6.13, 4.5], [4.31, 1.49, 12.1], [0.76, 11.62, 5.19], [1.71, 5.32, 9.99], [5.97, 4.82, 0.18], [10.87, 2.7, 6.06], [6.6, 2.0, 3.23], [8.37, 0.81, 4.21], [0.51, 3.22, 7.05], [11.11, 2.58, 0.01], [1.32, 12.1, 1.37], [10.89, 6.1, 8.77], [6.69, 11.49, 0.81], [1.78, 1.44, 8.03], [5.38, 8.22, 11.92], [5.63, 11.31, 9.34], [5.86, 10.08, 5.57], [7.67, 1.75, 10.35], [9.92, 8.22, 11.71], [8.73, 5.72, 9.56], [3.2, 0.19, 2.75], [0.55, 8.73, 3.16], [11.65, 7.74, 10.27], [1.67, 10.54, 12.07], [1.85, 4.59, 12.16], [11.44, 2.44, 10.2], [5.8, 2.98, 5.21], [8.62, 9.5, 8.32], [7.94, 0.63, 6.53], [11.59, 11.42, 6.85], [3.66, 4.43, 9.08], [6.49, 10.26, 11.29], [4.99, 4.96, 4.41], [12.29, 4.29, 9.02], [10.04, 0.49, 0.41], [4.6, 11.02, 1.83], [3.27, 6.96, 2.26], [5.58, 4.93, 10.28], [5.4, 1.09, 10.0], [6.91, 6.84, 0.85], [6.46, 6.68, 6.59], [3.59, 10.47, 8.65], [7.36, 3.82, 9.26], [10.36, 2.18, 3.78], [1.52, 7.63, 10.32], [10.13, 0.75, 7.15], [3.8, 3.86, 2.72], [8.8, 6.2, 11.9], [6.8, 6.49, 4.28], [0.24, 2.4, 3.27], [10.61, 11.29, 2.02], [4.29, 8.96, 2.81], [3.46, 11.83, 0.02], [10.8, 8.13, 3.34], [7.06, 11.04, 7.39], [3.92, 2.2, 8.51], [7.8, 1.12, 0.23], [10.54, 9.32, 6.98], [2.13, 2.3, 11.81], [7.51, 7.45, 8.52], [5.52, 7.25, 9.81], [1.26, 7.55, 1.31], [0.15, 11.27, 10.46], [0.88, 1.09, 10.14], [10.42, 4.8, 0.62], [7.23, 2.81, 7.06], [1.82, 1.09, 4.49], [2.73, 8.44, 12.15], [8.75, 5.23, 4.24], [9.75, 1.01, 9.43], [7.37, 3.16, 1.36], [0.22, 10.98, 3.03], [9.33, 3.91, 2.46], [7.8, 9.83, 2.08], [0.15, 4.81, 3.44], [0.48, 9.34, 9.14], [11.41, 7.1, 6.69], [10.31, 11.71, 10.88]]}}, "density": {"method": "It's an input.", "g_per_cm3": 2.19}, "pressure": {"method": "The static pressure at that density, in r²SCAN+rVV10 by our DFT code.", "known_error": "It was within 1.5 GPa of VASP's in 19 films. It depends on the quench, and isn't a prediction of a deposited film's stress.", "gpa": 2.0}, "thermal_conductivity": {"method": "Calculated by the harmonic theory of Allen and Feldman, in r²SCAN+rVV10 without spin, by our plane-wave PAW DFT code. That relaxed the cell's atoms again at its volume, to 0.003 eV/Å, and found its force constants by perturbation theory, at 500 eV and the k-point (¼, ¼, ¼). They were interpolated to 4×4×4 wavevectors, with the long-ranged forces of the Born charges. A mode's diffusivity sums its couplings to the others by the heat flux, and we gave that sum's delta function a Gaussian's standard deviation of 1.2 meV, which is four spacings of the lower half of the modes. The modes have Bose–Einstein statistics, and the structure is frozen at every temperature. Anharmonicity, the long free paths of sound waves, any electrons' heat and a film's interfaces are left out.", "known_error": "It failed its check, and can read far too low. For 17 films of silicon nitride, silicon and carbon at room temperature, it gave a median 0.7 of the measured value, and 0.4 to 1.0 for eight in ten. It told them apart no better than one constant does. Hydrogenated silicon came out at a third of the measured value, and a bulk diamond-like carbon at under a tenth. Three carbon films read 0.8 to 1.5 at room temperature, and 0.4 to 0.9 at 100 K.", "cautions": ["Some of these results are doubtful; see the notes after them."], "at_300_k_w_per_m_k": 0.601, "along_x_y_and_z_at_300_k_w_per_m_k": [0.548, 0.69, 0.566], "by_temperature_w_per_m_k": {"100 K": 0.37, "150 K": 0.476, "200 K": 0.539, "250 K": 0.577, "300 K": 0.601, "400 K": 0.629, "500 K": 0.643, "600 K": 0.651}, "notes_on_the_results": {"cautions": ["In this cell, halving or doubling the Gaussian changes the value at 100 K by 13%."]}}, "dielectric_response": {"method": "Perturbation theory in r²SCAN+rVV10 by our DFT code, on a shifted 2×2×2 mesh, with the ions' part from the harmonic modes at Γ. One soft mode can dominate that part in a cell.", "known_error": "These weren't checked against measurements, and defect levels in a quenched cell's gap can inflate them. In 16 cells the electronic constant was a median 7% above that of a method in VASP, and the static one 11%.", "electronic_dielectric_constant": 13.5, "static_dielectric_constant": 14.6, "mean_born_charges_e": {"H": -0.66, "Si": 0.18}}, "run_times": ["r²SCAN+rVV10 relaxation, perturbation theory with a field and Allen–Feldman sums in our DFT code (114 atoms): 1,532 s on 16 vCPUs (AMD EPYC)."]}